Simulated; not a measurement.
{"film": "amorphous Ga–Zn oxide (Ga:Zn = 5:1)", "defect": "an oxygen vacancy", "method": "Plane-wave PAW DFT in VASP 6.6.1, with the potentials In_d, Ga_d_GW, Zn, O and H, at 450 eV, in a periodic amorphous cell of about 72 metal atoms, made self-consistent at the one k-point (¼, ¼, ¼). Each run begins with a rough one in PBEsol, which in a charged cell gives a BRMIX warning, as it starts from neutral atoms. Every run is a single point at a structure that r²SCAN relaxed in our DFT code, in a cell that a learned potential had quenched. A defect's structure is a minimum from a search about one site. It needn't be the lowest there, nor its charge the stable one. The cell has one defect for about 100 O, and a uniform background cancels any charge. Its O are matched to the perfect film's by the least movement, which also names any vacant site, and a distance from the defect is from the nearest of that site and its H. r²SCAN and LAK are meta-GGAs, and HSE06 is a screened hybrid. A quadrupole coupling, as NMR sees it, is C_Q = eQV_zz/h, where V_zz is the largest principal value in size of the electric field gradient at the nucleus, with the atoms at rest and no spin. η is that tensor's asymmetry, from 0 to 1, and near 1 the sign of C_Q means little. Q is 2.85783 for ²H, −25.58 for ¹⁷O, 772 for ¹¹⁵In, 107 for ⁷¹Ga and 122 for ⁶⁷Zn, in mb (Pyykkö, Mol. Phys. 116, 1328, 2018), the last good to 8%. The cores are frozen, so their polarisation is left out. The atoms described are any H, any hydroxyl's O, the nearest metal to any H on metal and, where electrons are trapped, the nearby metal or pair of metals whose spheres gain most s electrons in r²SCAN. Beside an H, those must also match the metals that hold the electrons in our DFT code. If that leaves no O or no metal, the most changed one is added, which is that within 4 Å whose 1s level the defect moves most, up or down. In, Ga and Zn count as bonded to O within 2.65, 2.35 and 2.5 Å, and to H within 2.45, 2.2 and 2.25, and H to O within 1.3.", "film's_making": "The film is modelled by 8 cubic, periodic and stoichiometric cells of 174 atoms, with no surface and no hydrogen of their own. A learned potential cooled each from a melt, at 10 K/ps from 1,900 to 700 K, at no pressure. r²SCAN relaxed the cells to zero pressure, though a cube keeps a shear stress of about 1 GPa, and aged them: it put a vacancy (neutral, and +2) or a proton at each O, or a hydride beside each metal atom, relaxed, undid that and relaxed again, and kept any form that was over 0.04 eV lower with no O–O or metal–metal bond. A wider search can still find lower ones. A sputtered or ALD film isn't made so, and its structure may differ.", "known_errors": "Against PySCF's r²SCAN with all electrons in 11 small molecules, the gradients at In, Ga and Zn were on average 10 to 12% too small with the usual potentials, and 2 to 4% with semicore ones, which free the next s and p shells. With either they were about 4% too small at O, and 3% too large at H. In four cells of amorphous InGaZnO₄, semicore potentials raised In's by 10%, Ga's by 9% and Zn's by 4%. No value here is corrected for that. In five defects' cells with the usual potentials, a cutoff of 600 eV or four k-points moved an element's in r²SCAN by under 1% on average. No larger cell was tried, and no second code has repeated a film.", "lab_check": "Against seven measured couplings of Zn, Ga and O in crystalline oxides and hydroxides, r²SCAN's median miss was 20%, which misses our bar of 15%, LAK's 20% and HSE06's 18%. r²SCAN's were 20 to 26% too small at three Ga, 43% at the one Zn, and up to 17% too large at three O. With semicore potentials, which we tried afterwards, its median miss was 18%. We found none at In or H, or in a film.", "series": "Quadrupole couplings: oxygen vacancies in amorphous Ga–Zn oxide (Ga:Zn = 5:1)", "cell": {"name": "cell 2, site 115", "atoms_with_no_defect": "Ga60 Zn12 O102", "side_Å": 12.89, "film's_density_g/cm³": 5.2}, "charge": "0", "metals_about_the_vacant_site_in_the_perfect_film": "Ga3", "atoms_within_4_Å_of_the_defect_or_described_below,_by_their_numbers_in_this_cell,_xyz_in_Å": "the vacant site: 0.00 0.00 0.00; Ga 48: 1.47 -0.41 0.03; Ga 40: 0.20 1.01 1.57; O 163: -2.09 -0.67 0.63; Ga 19: -1.87 -1.21 -1.11; O 79: 1.98 -0.49 -1.78; O 161: 1.65 -2.02 0.94; O 133: -1.68 2.26 -0.11; O 92: -2.06 0.30 -2.17; O 106: -0.67 -2.17 -2.06; Ga 38: -2.70 1.19 1.02; O 72: -1.47 1.45 2.36; O 78: 3.00 0.51 0.77; O 83: 0.42 0.02 3.19; O 100: 0.88 2.81 1.62; O 75: 1.91 2.47 -1.32; Ga 21: -2.08 -2.27 1.73; Ga 42: -2.13 2.14 -1.87; Zn 68: 2.56 2.43 0.47; Zn 62: 1.74 -1.27 2.88; O 101: -1.41 -3.34 0.17; Zn 66: 0.80 -1.60 -3.24; Ga 29: 2.72 1.12 -2.29", "nuclei": [{"nucleus": "¹⁷O of atom 79", "is": "the most changed O within 4 Å", "neighbours_(and_how_many_O_each_metal_has)": "Ga at 1.85 Å (4 O), Ga at 1.88 Å (3 O), Zn at 2.18 Å (5 O)", "from_the_defect_Å": 2.71, "in_the_perfect_film": "Ga at 1.84 Å (4 O), Ga at 1.86 Å (4 O), Ga at 2.16 Å (5 O), Zn at 2.29 Å (5 O)", "moved_from_there_Å": 0.36, "in_the_perfect_film_in_r²SCAN": {"C_Q_MHz": 3.56, "η": 0.9}, "C_Q_MHz": {"r²SCAN": 3.71, "LAK": -3.53, "HSE06": 3.87}, "η": {"r²SCAN": 0.96, "LAK": 0.99, "HSE06": 0.93}}, {"nucleus": "⁷¹Ga of atom 40", "is": "a metal with a share of the trapped electrons", "neighbours": "O at 1.90, 1.92 and 1.93 Å; nearest metal Ga at 2.45 Å", "from_the_defect_Å": 1.87, "in_the_perfect_film": "O at 1.85, 1.85, 1.86 and 1.87 Å; nearest metal Ga at 2.80 Å", "moved_from_there_Å": 0.22, "s_electrons_gained_in_r²SCAN": 0.12, "in_the_perfect_film_in_r²SCAN": {"C_Q_MHz": 14.2, "η": 0.39}, "C_Q_MHz": {"r²SCAN": -27.7, "LAK": -29.2, "HSE06": -28.9}, "η": {"r²SCAN": 0.81, "LAK": 0.77, "HSE06": 0.79}}, {"nucleus": "⁷¹Ga of atom 48", "is": "a metal with a share of the trapped electrons", "neighbours": "O at 1.86, 1.88 and 1.93 Å; nearest metal Ga at 2.45 Å", "from_the_defect_Å": 1.53, "in_the_perfect_film": "O at 1.80, 1.84, 1.85 and 1.89 Å; nearest metal Ga at 3.01 Å", "moved_from_there_Å": 0.51, "s_electrons_gained_in_r²SCAN": 0.08, "in_the_perfect_film_in_r²SCAN": {"C_Q_MHz": -16.9, "η": 0.8}, "C_Q_MHz": {"r²SCAN": 16.9, "LAK": 17.7, "HSE06": 17.8}, "η": {"r²SCAN": 0.9, "LAK": 0.97, "HSE06": 0.92}}], "other_atoms_within_4_Å": {"columns": "the atom (and its neighbours), its distance from the defect in Å, C_Q in MHz in the perfect film in r²SCAN, the same here in r²SCAN, LAK and HSE06, and η here in r²SCAN", "rows": ["O 163 (Ga3, was Ga4) 2.28 2.76 5.01 4.77 5.17 0.13", "Ga 19 (4 O) 2.49 -24.0 -25.4 -25.6 -26.5 0.46", "O 161 (Ga2Zn) 2.77 -4.21 -4.82 -4.46 -5.01 0.73", "O 133 (Ga2Zn) 2.82 5.04 5.10 4.80 5.26 0.11", "O 92 (Ga3) 3.01 5.59 5.76 5.35 5.98 0.38", "O 106 (Ga2Zn) 3.07 5.00 5.21 4.82 5.43 0.66", "Ga 38 (5 O) 3.12 -24.2 -21.3 -21.4 -22.1 0.49", "O 72 (Ga4) 3.13 2.72 2.43 2.33 2.50 0.13", "O 78 (Ga2Zn) 3.14 2.95 2.09 1.95 2.16 0.84", "O 83 (Ga2Zn) 3.22 5.41 4.69 4.37 4.85 0.44", "O 100 (Ga2Zn2) 3.36 -4.60 -3.75 -3.54 -3.88 0.51", "O 75 (Ga2Zn) 3.38 5.53 5.43 5.09 5.61 0.28", "Ga 21 (5 O) 3.53 -18.7 9.1 9.1 9.4 0.94", "Ga 42 (4 O) 3.56 -14.8 -16.8 -16.7 -17.6 0.52", "Zn 68 (4 O) 3.56 -24.8 -24.1 -24.2 -25.0 0.95", "Zn 62 (4 O) 3.60 40.3 37.9 38.4 38.2 0.78", "O 101 (Ga3) 3.63 4.98 5.20 4.93 5.34 0.39", "Zn 66 (5 O) 3.70 -23.9 -21.9 -22.3 -22.9 0.42", "Ga 29 (4 O) 3.73 9.5 -4.7 -4.7 -4.7 0.80"]}, "run_times": ["r²SCAN ground state, with core levels and field gradients, in VASP, 2 runs (173 to 174 atoms): 493 to 662 s each on 16 vCPUs (Intel Xeon).", "LAK ground state, with core levels and field gradients, in VASP (173 atoms): 972 s on 16 vCPUs (AMD EPYC).", "HSE06 ground state, with core levels and field gradients, in VASP (173 atoms): 4,246 s on 16 vCPUs (AMD EPYC)."]}